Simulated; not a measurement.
{"formula": "Cs2CdCl2F2", "space_group": "I4/mmm", "property": "effective masses", "method": {"name": "r²SCAN+rVV10 without spin–orbit coupling or phonons, as the bare bands' conductivity masses, averaged over each edge's carriers at 300 K", "program": "The DFT code and BoltzTraP2 26.3.1", "known_error": "We have no test on bands as narrow as its holes', whose masses depend strongly on the functional, and whose real carriers often hop as small polarons, while in our tests the electrons' masses of 12 semiconductors were 8% off HSE06's."}, "notes": ["A carrier's mass is the harmonic mean over directions.", "The distance to the next band is the least at one k-point, among the states within 0.1 eV of the edge.", "Coordinates of k are in the reciprocal axes of the conventional cell.", "The remaining notes are on the crystal's structure and ground state.", "The gap of a halide in r²SCAN+rVV10 is typically 25 to 35% too narrow, by our tests."], "values": {"electron_mass_mₑ": 0.49, "electron_masses_by_direction_mₑ": {"in the ab plane": 0.6, "along c": 0.36}, "electron_density_of_states_mass_mₑ": 0.5, "effective_density_of_conduction_states_at_300_K_per_cm3": 8.9e+18, "conduction_bottom_at": "Γ", "distance_to_the_next_conduction_band_eV": 2.48, "hole_mass_mₑ": 3.8, "hole_masses_by_direction_mₑ": {"in the ab plane": 2.6, "along c": 50}, "hole_density_of_states_mass_mₑ": 5.6, "effective_density_of_valence_states_at_300_K_per_cm3": 3.4e+20, "valence_top_at": "zone-boundary point k = (0.5, 0.5, 0)", "distance_to_the_next_valence_band_eV": 0.01}, "structure": {"cell": {"a": 4.725, "c": 16.088}, "sites": [["Cs", "4e", 0, 0, 0.3744], ["Cd", "2a", 0, 0, 0], ["Cl", "4e", 0, 0, 0.1576], ["F", "4c", 0, 0.5, 0]], "relaxed_in": "r²SCAN+rVV10", "starting_structure": "a calculated one, made by putting other elements into a structure from the Materials Project or the Crystallography Open Database and relaxing it with the learned potential PET-OMat"}, "ground_state": {"method": "r²SCAN+rVV10", "program": "dft", "energy_above_hull_meV_per_atom": 13, "magnetic_order": "none"}, "run_times": {"this_property": ["r²SCAN+rVV10 single point with band energies, 2 runs (7 atoms, 75 k-points): 7 s (bands at 39 k-points) and 12 s (bands at 38 k-points) on 4 vCPUs (Intel Xeon).", "r²SCAN+rVV10 single point with band energies, 4 runs (7 atoms, 75 k-points): from 5 s (bands at 208 k-points) to 10 s (bands at 255 k-points) on 16 vCPUs (Intel Xeon), summing to 29 s.", "BoltzTraP2, band interpolation and Boltzmann transport (7 atoms, 6 bands, 500 irreducible k-points): 17 s on 4 vCPUs (Intel Xeon).", "Together these used 10 vCPU-minutes."]}}